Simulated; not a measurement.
{"material": "amorphous SiO₂/largely crystalline HfO₂ with an oxide layer of 75% Ta and 25% P", "family": "dipole layers between amorphous silica and largely crystalline hafnia", "design": {"dopant": "Ta", "codopant": "P", "share": 25}, "added_cations_1e14_per_cm2": {"P": 1.81, "Ta": 5.44}, "method": "Learned potentials made this structure. NEP89 quenched the two films, and PET-MAD relaxed them, and then, with every mass set to 25 u, melted the middle of the stack at 5000 K, held it at 3200 K for 4.5 ps, cooled it to 1400 K in 9 ps and then to 100 K, and relaxed it. r²SCAN at 500 eV (PAW, Γ point, dipole correction) then relaxed it for up to 12 steps, towards 0.12 eV/Å. Atoms tagged 0 stayed where the potentials put them, and those tagged 2 moved as one body. The undoped stacks' and crystalline oxides' values were calculated beforehand in the DFT code, with the same PAW files. A threshold shift is the vacuum step of a blank, which is the same stack with a layer of HfO₂, less this stack's. In trials with P alone, no chain of bonds joined the silica to the hafnia in 3 of 16 cells. The shift of such a cell is that of two separate faces with the oxide between them, and not of a bonded gate stack.", "check_against_measurements": "This method missed its check: for six elements, differences between mean shifts were 0.32 V off, where 0.25 was allowed and predicting no change gives 0.44. That supports a large change's direction, and not its size. The other quantities are unchecked.", "limits": "There is no silicon channel, gate metal or fixed charge, and the layer was put at the interface by hand. The potentials have no explicit long-range electrostatics. PET-MAD's energies favour large dipoles more than r²SCAN's do, so it probably exaggerates differences between layers. The slab's free faces can set its gap. The melt's height is fixed by an assumed volume for each oxide, which the added thickness mostly repeats.", "note": "This is one small glass. Its step scatters from glass to glass by 0.6 to 1.2 V, depending on the layer, so only the mean of many is a prediction. A state's shares are as the DFT code divides it among the atoms, and another division would give other shares.", "zero_of_the_shifts": "The blank only adds HfO₂ to HfO₂, which should shift nothing, yet its vacuum step lies 0.26 ± 0.05 V from that of the stack with no layer, for an unknown cause. So the zero of these shifts is unsure by about that much, and those from the blank were mostly more negative than the measured ones. This layer's mean shift is negative from the blank and positive from the stack with no layer, so the calculation doesn't show which way it moves a threshold.", "threshold_shift_of_all_cells_V": {"mean": -0.209, "standard_error": 0.077, "cells": 125, "mean_from_the_stack_with_no_layer": 0.042}, "r2SCAN": {"vacuum_step_hafnia_less_silica_eV": -1.571, "slab_gap_eV": 4.05, "highest_filled_state_shares": {"O": 0.94, "Si": 0.0, "Hf": 0.06, "P": 0.0, "Ta": 0.0}, "lowest_empty_state_shares": {"O": 0.39, "Si": 0.0, "Hf": 0.32, "P": 0.0, "Ta": 0.29}, "threshold_shift_V": 0.564, "largest_force_left_eV_per_angstrom": 0.1, "dopants": {"P": {"effective_coordination_number": 3.98, "oxygen_bond_angstrom": 1.536, "share_of_its_oxygens_on_Si": 0.0, "share_of_its_oxygens_on_Hf": 0.62}, "Ta": {"effective_coordination_number": 5.1, "oxygen_bond_angstrom": 1.944, "share_of_its_oxygens_on_Si": 0.08, "share_of_its_oxygens_on_Hf": 0.56}}, "Si_O_Si_bridges": 47, "oxygens_on_one_Si": 2, "O_O_bonds": 0}, "structure_from_the_learned_potentials": {"cell_angstrom": [10.5, 10.5, 30.0], "elements": "O Si O Si O O O O O O Si O Si O O O O Si O Si O O O Si O O Si O O O O Si Si Si O O Si O Si O O O O O O O Si Si Si O Si O Si Si O Si O O O O Si O Si Si O O O O O O Si O O Hf O O Hf Hf Hf Hf O Hf O O Hf O Hf Hf Hf Hf O Hf O O O Hf O O Hf Hf O O O O O O O O O O O Hf Hf O O O O O Hf O Hf Hf O Hf Hf O O O Hf O O O O O O O Hf O O O O O O O O P Ta Ta O O O O O O O O Ta O O Ta O Ta P O O O O Ta O O O O", "tags": "0111001110100100101001000110011000001110001100011101000001111011111110112112122221121222211112211221122221221212112122212112111222211211111212111111111111111111111111111111", "positions_angstrom": [[3.092, 1.121, 7.597], [0.288, 8.669, 11.407], [5.401, 5.928, 9.7], [5.78, 9.108, 10.798], [2.183, 6.984, 5.806], [3.866, 6.94, 7.846], [1.749, 2.19, 9.635], [10.165, 8.198, 9.965], [2.794, 0.751, 11.565], [9.058, 6.115, 8.515], [2.799, 9.865, 10.708], [5.565, 9.463, 7.438], [1.804, 0.98, 8.562], [0.324, 5.773, 10.457], [3.583, 2.873, 5.783], [0.832, 9.074, 6.444], [9.405, 1.425, 9.961], [8.568, 6.41, 7.004], [1.943, 10.092, 9.355], [7.041, 9.083, 8.0], [3.903, 4.361, 8.08], [10.472, 7.495, 12.48], [1.005, 6.893, 8.117], [4.42, 4.039, 6.566], [9.868, 6.897, 6.115], [5.641, 7.74, 11.648], [6.741, 1.363, 11.695], [9.535, 0.22, 5.436], [8.294, 2.97, 8.065], [0.477, 2.032, 11.97], [4.278, 9.423, 10.289], [8.001, 0.454, 5.969], [0.483, 0.132, 6.171], [3.167, 1.306, 5.992], [6.786, 10.088, 5.231], [8.024, 4.979, 6.382], [3.076, 4.974, 11.676], [7.293, 5.807, 11.571], [8.331, 4.606, 11.925], [7.524, 7.674, 7.246], [7.779, 2.079, 5.79], [0.487, 0.898, 7.618], [6.867, 8.926, 9.593], [9.715, 5.045, 12.633], [7.997, 10.326, 7.498], [5.934, 3.531, 6.772], [3.774, 6.914, 6.202], [8.285, 2.562, 9.621], [1.948, 2.111, 11.254], [1.926, 8.732, 11.459], [7.532, 3.424, 6.714], [4.64, 5.28, 12.14], [3.947, 5.738, 8.953], [5.308, 9.598, 5.842], [4.627, 8.132, 5.49], [0.841, 7.464, 6.593], [4.285, 0.281, 5.424], [6.858, 1.958, 10.165], [6.265, 10.32, 11.72], [10.133, 10.07, 11.782], [9.698, 1.099, 11.537], [4.343, 5.45, 5.738], [10.366, 6.738, 9.263], [5.762, 6.175, 11.27], [8.638, 3.855, 10.528], [1.71, 6.764, 15.567], [2.812, 3.384, 11.721], [2.922, 5.613, 10.18], [8.282, 1.339, 12.288], [1.712, 0.873, 5.359], [0.386, 5.977, 12.073], [5.633, 2.213, 12.524], [3.771, 3.093, 22.762], [6.467, 8.458, 19.212], [5.663, 3.764, 17.507], [8.972, 8.339, 24.717], [0.651, 7.239, 19.065], [10.268, 3.088, 24.345], [2.357, 8.341, 23.244], [5.02, 3.089, 24.347], [6.492, 10.089, 22.955], [8.492, 9.311, 16.803], [4.966, 6.367, 16.794], [9.021, 6.588, 22.759], [9.024, 10.068, 20.606], [8.971, 1.341, 24.717], [10.268, 6.588, 24.345], [10.27, 10.088, 24.346], [7.605, 1.338, 23.241], [6.896, 6.34, 16.17], [10.12, 8.338, 20.376], [4.004, 3.273, 20.59], [5.837, 2.868, 20.122], [9.02, 10.087, 22.76], [3.722, 8.341, 24.72], [6.743, 4.418, 19.17], [0.68, 3.258, 20.347], [3.722, 4.845, 24.721], [2.356, 4.842, 23.245], [3.707, 6.561, 20.64], [4.95, 8.206, 20.611], [0.913, 4.839, 24.767], [3.722, 1.342, 24.72], [8.972, 4.84, 24.718], [1.243, 6.59, 22.956], [7.644, 8.43, 21.136], [9.022, 3.089, 22.759], [6.165, 8.338, 24.765], [4.24, 1.269, 16.706], [6.494, 3.088, 22.956], [7.932, 4.689, 21.064], [5.02, 10.088, 24.346], [1.385, 1.898, 19.158], [7.167, 6.545, 19.366], [6.164, 1.338, 24.768], [8.643, 3.383, 18.843], [1.243, 3.089, 22.958], [1.243, 10.091, 22.957], [7.606, 4.838, 23.242], [10.311, 0.966, 20.078], [2.355, 1.34, 23.245], [8.703, 6.625, 20.718], [2.47, 0.037, 18.917], [7.605, 8.339, 23.242], [3.611, 9.908, 20.56], [2.735, 4.86, 21.18], [0.585, 2.83, 17.576], [3.771, 10.09, 22.761], [5.019, 6.588, 24.345], [6.492, 6.588, 22.954], [3.772, 6.592, 22.761], [8.05, 9.63, 18.922], [8.007, 1.303, 21.163], [0.914, 8.339, 24.769], [0.316, 5.618, 17.596], [2.932, 1.382, 21.029], [9.297, 2.859, 20.677], [4.883, 9.891, 18.835], [10.322, 5.802, 20.086], [0.914, 1.338, 24.769], [2.43, 8.352, 21.025], [6.164, 4.838, 24.767], [4.956, 5.195, 19.95], [2.743, 6.755, 18.787], [3.223, 2.852, 18.729], [7.914, 1.356, 15.85], [3.152, 6.724, 16.873], [10.324, 6.733, 16.037], [2.959, 4.786, 16.822], [0.071, 8.865, 15.574], [4.308, 3.318, 14.957], [9.673, 7.71, 17.705], [8.889, 2.53, 16.073], [8.527, 0.165, 15.11], [1.895, 5.639, 12.566], [10.291, 10.365, 17.482], [9.655, 3.969, 17.16], [1.948, 0.078, 16.2], [7.42, 0.715, 17.131], [3.61, 10.17, 17.351], [3.914, 8.592, 16.432], [4.062, 3.257, 16.871], [0.843, 9.631, 16.663], [7.601, 3.721, 13.013], [6.324, 5.171, 14.686], [6.736, 2.032, 15.084], [7.887, 5.098, 17.323], [5.995, 3.408, 14.022], [8.508, 7.429, 15.484], [6.768, 8.248, 17.192], [9.788, 5.004, 15.479], [1.61, 8.565, 17.544]]}, "structure_after_r2SCAN": {"cell_angstrom": [10.5, 10.5, 30.0], "elements": "O Si O Si O O O O O O Si O Si O O O O Si O Si O O O Si O O Si O O O O Si Si Si O O Si O Si O O O O O O O Si Si Si O Si O Si Si O Si O O O O Si O Si Si O O O O O O Si O O Hf O O Hf Hf Hf Hf O Hf O O Hf O Hf Hf Hf Hf O Hf O O O Hf O O Hf Hf O O O O O O O O O O O Hf Hf O O O O O Hf O Hf Hf O Hf Hf O O O Hf O O O O O O O Hf O O O O O O O O P Ta Ta O O O O O O O O Ta O O Ta O Ta P O O O O Ta O O O O", "tags": "0111001110100100101001000110011000001110001100011101000001111011111110112112122221121222211112211221122221221212112122212112111222211211111212111111111111111111111111111111", "positions_angstrom": [[3.092, 1.121, 7.597], [0.31, 8.636, 11.382], [5.382, 5.892, 9.744], [5.797, 9.042, 10.798], [2.183, 6.984, 5.806], [3.866, 6.94, 7.846], [1.74, 2.184, 9.63], [10.175, 8.179, 9.947], [2.819, 0.723, 11.526], [9.058, 6.115, 8.515], [2.816, 9.824, 10.685], [5.565, 9.463, 7.438], [1.804, 0.98, 8.562], [0.253, 5.723, 10.458], [3.583, 2.873, 5.783], [0.832, 9.074, 6.444], [9.404, 1.406, 9.935], [8.568, 6.41, 7.004], [1.969, 10.081, 9.334], [7.041, 9.083, 8.0], [3.903, 4.361, 8.08], [10.445, 7.482, 12.452], [1.005, 6.893, 8.117], [4.42, 4.039, 6.566], [9.868, 6.897, 6.115], [5.742, 7.687, 11.662], [6.774, 1.273, 11.707], [9.535, 0.22, 5.436], [8.294, 2.97, 8.065], [0.491, 2.003, 11.953], [4.289, 9.33, 10.295], [8.001, 0.454, 5.969], [0.483, 0.132, 6.171], [3.167, 1.306, 5.992], [6.786, 10.088, 5.231], [8.024, 4.979, 6.382], [3.0, 4.976, 11.65], [7.14, 5.563, 11.77], [8.278, 4.46, 12.091], [7.524, 7.674, 7.246], [7.779, 2.079, 5.79], [0.487, 0.898, 7.618], [6.88, 8.908, 9.588], [9.654, 5.049, 12.702], [7.997, 10.326, 7.498], [5.934, 3.531, 6.772], [3.774, 6.914, 6.202], [8.265, 2.535, 9.631], [1.963, 2.087, 11.242], [1.944, 8.684, 11.427], [7.532, 3.424, 6.714], [4.495, 5.368, 12.171], [3.947, 5.738, 8.953], [5.308, 9.598, 5.842], [4.627, 8.132, 5.49], [0.841, 7.464, 6.593], [4.285, 0.281, 5.424], [6.845, 1.894, 10.184], [6.25, 10.256, 11.733], [10.191, 10.05, 11.744], [9.73, 1.062, 11.498], [4.343, 5.45, 5.738], [10.367, 6.718, 9.258], [5.702, 6.106, 11.333], [8.576, 3.759, 10.654], [1.915, 6.126, 16.096], [2.813, 3.37, 11.701], [2.869, 5.603, 10.143], [8.316, 1.232, 12.271], [1.712, 0.873, 5.359], [0.305, 5.951, 12.069], [5.752, 2.103, 12.675], [4.057, 2.455, 23.205], [6.689, 7.801, 19.614], [5.909, 2.977, 17.933], [9.258, 7.702, 25.16], [0.843, 6.653, 19.446], [10.554, 2.45, 24.788], [2.643, 7.703, 23.687], [5.306, 2.451, 24.79], [6.778, 9.451, 23.398], [8.668, 8.692, 17.136], [5.252, 5.665, 17.511], [9.307, 5.95, 23.202], [9.213, 9.458, 20.995], [9.257, 0.704, 25.16], [10.554, 5.95, 24.788], [10.556, 9.45, 24.789], [7.892, 0.701, 23.684], [7.068, 5.752, 16.564], [10.336, 7.753, 20.75], [4.26, 2.643, 21.025], [6.1, 2.275, 20.564], [9.306, 9.45, 23.203], [4.009, 7.704, 25.163], [6.946, 3.814, 19.549], [0.896, 2.618, 20.825], [4.008, 4.208, 25.164], [2.642, 4.204, 23.688], [3.934, 5.929, 21.078], [5.197, 7.55, 21.048], [1.199, 4.201, 25.21], [4.008, 0.704, 25.162], [9.258, 4.203, 25.161], [1.529, 5.953, 23.399], [7.885, 7.8, 21.559], [9.308, 2.451, 23.202], [6.451, 7.7, 25.208], [4.401, 0.514, 17.16], [6.78, 2.45, 23.399], [8.185, 4.064, 21.501], [5.306, 9.45, 24.789], [1.607, 1.307, 19.598], [7.457, 5.914, 19.764], [6.45, 0.701, 25.211], [8.871, 2.826, 19.26], [1.529, 2.451, 23.401], [1.529, 9.453, 23.4], [7.893, 4.201, 23.684], [10.484, 0.356, 20.422], [2.641, 0.702, 23.688], [8.952, 5.994, 21.161], [2.681, -0.568, 19.402], [7.892, 7.702, 23.685], [3.842, 9.274, 20.989], [2.994, 4.222, 21.626], [0.796, 2.22, 18.013], [4.057, 9.452, 23.204], [5.305, 5.95, 24.788], [6.778, 5.951, 23.398], [4.058, 5.954, 23.204], [8.202, 9.058, 19.308], [8.228, 0.676, 21.608], [1.2, 7.701, 25.212], [0.443, 4.978, 18.026], [3.194, 0.757, 21.49], [9.501, 2.241, 21.102], [5.032, 9.147, 19.225], [10.588, 5.218, 20.528], [1.2, 0.7, 25.212], [2.676, 7.714, 21.456], [6.45, 4.2, 25.21], [5.183, 4.591, 20.35], [2.917, 6.097, 19.202], [3.467, 2.218, 19.173], [8.149, 0.711, 16.1], [3.414, 5.933, 17.345], [10.518, 6.096, 16.435], [3.228, 4.038, 17.175], [0.289, 8.226, 15.968], [4.665, 2.575, 15.376], [9.872, 7.104, 18.079], [9.091, 1.861, 16.508], [8.828, -0.467, 15.412], [1.806, 5.591, 12.555], [10.388, 9.794, 17.805], [9.849, 3.327, 17.558], [2.098, -0.498, 16.595], [7.492, 0.052, 17.299], [3.703, 9.412, 17.78], [4.057, 7.823, 16.881], [4.327, 2.47, 17.266], [0.988, 9.062, 17.05], [7.758, 3.538, 13.28], [6.337, 4.671, 15.077], [7.14, 1.439, 15.159], [8.043, 4.452, 17.644], [6.268, 2.914, 14.343], [8.707, 6.803, 15.869], [6.972, 7.619, 17.582], [10.015, 4.361, 15.863], [1.772, 8.093, 18.021]]}, "run_times": ["melt and quench of 2 cells with the learned potential PET-MAD, 64 runs (172 atoms): 3,131 to 8,071 s each on 4 vCPUs (AMD EPYC).", "r²SCAN relaxation, 128 runs (172 atoms): 114 to 1,486 s each on 16 vCPUs (AMD EPYC, Intel Xeon).", "HSE06 single point, 4 runs (172 atoms): 612 to 1,026 s each on 16 vCPUs (AMD EPYC, Intel Xeon)."]}